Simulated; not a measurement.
{"formula": "YFeO3", "space_group": "Pnma", "property": "the electronic and static permittivities, Born charges and optical vibrations at Γ", "method": {"name": "the dielectric response, starting from the crystal as relaxed in r²SCAN+rVV10", "program": "our DFT code", "run_in": "PBEsol+U", "as_run": ["Perturbation theory here doesn't take r²SCAN+rVV10 with spin, so the crystal was relaxed again in PBEsol+U, with a U of 3.5 eV on Fe. Its cell is then 0.3% larger, and its gap on the k-mesh is 2.04 eV."], "in_general": "Perturbation theory gives the electronic permittivity and Born charges, without dispersion corrections. Where it can't take the ground state's functional, the crystal is relaxed in another. Harmonic vibrations give the ions' part. Against measurements, r²SCAN's electronic permittivity was typically 5% off (HSE06's 2%), at worst 31% high or 66% low, and the top frequency 3%. Across 120 crystals, r²SCAN's static permittivity was typically 4% off below 20, and 21% above. Our DFT code gives the electrons' response and force constants. A repeat uses VASP. Our own scripts take slopes where VASP gives only forces or Berry phases, impose symmetry and sum rules, find the modes, and apply Gonze and Lee's formulas.", "caveats": ["In our tests on other crystals, without a U, PBEsol's electronic permittivity was typically 10% above measurement, and more at narrow gaps."]}, "notes": ["Our DFT code calculated the response to a field and the vibrations at Γ by perturbation theory in PBEsol+U, for the relaxed crystal, in its magnetic order."], "structure": {"cell": {"a": 5.591, "b": 7.574, "c": 5.253}, "sites": [["Y", "4c", 0.0704, 0.25, 0.4809], ["Fe", "4a", 0, 0, 0], ["O", "4c", 0.4611, 0.25, 0.611], ["O", "8d", 0.1953, 0.5569, 0.692]], "relaxed_in": "r²SCAN+rVV10", "starting_structure": "a measured one from the Crystallography Open Database"}, "values": {"electronic_permittivity": 6.41, "static_permittivity": 27.5, "refractive_index": 2.532, "birefringence": 0.08, "lowest_optical_vibration_at_Γ_in_cm⁻¹": 91, "highest_vibration_at_Γ_without_the_longitudinal_shift_in_cm⁻¹": 622, "highest_vibration_at_Γ_with_the_longitudinal_shift_in_cm⁻¹": 627}, "notes_on_the_results": {"notes": ["Perturbation theory here doesn't take r²SCAN+rVV10 with spin, so the crystal was relaxed again in PBEsol+U, with a U of 3.5 eV on Fe. Its cell is then 0.3% larger, and its gap on the k-mesh is 2.04 eV. In our tests on other crystals, without a U, PBEsol's electronic permittivity was typically 10% above measurement, and more at narrow gaps.", "Electronic permittivity ε∞, with the ions held: 6.65 along a, 6.24 along b and 6.35 along c, with a mean of 6.41. Well below the gap and above the vibrations, the mean gives a refractive index of 2.532, and the birefringence is 0.080.", "Born charges in e, as means over directions: Y +3.85, Fe +4.07, O1 −2.65 (principal values −3.27, −2.77 and −1.92), O2 −2.63 (principal values −3.44, −2.34 and −2.12).", "Static permittivity, with the ions free and the cell held: 25.9 along a, 29.1 along b and 27.6 along c, with a mean of 27.5. Of the 21.1 that the ions add to the mean, 3.09 comes from the vibration at 310 cm⁻¹ (kinetic energy 53% Fe and 45% O), 2.85 from that at 246 cm⁻¹ (66% Fe and 31% O) and 2.37 from that at 234 cm⁻¹ (55% O, 35% Fe and 10% Y). The lowest vibration that adds 0.1 or more is at 135 cm⁻¹ (63% Y and 32% Fe), and adds 0.10. The polar vibrations' mean frequency, weighted by what each adds and taken over inverse squares, is 231 cm⁻¹.", "Optical vibrations at Γ, without the longitudinal shift, run from 91 to 622 cm⁻¹, and number 57. The lowest one's kinetic energy is 59% Y, 24% O and 17% Fe, and the highest one's 100% O. With the field that a long polar wave brings, the highest frequency in any direction is 627 cm⁻¹, and that vibration's kinetic energy is 79% O and 13% Fe."]}, "run_times": {"this_calculation": ["Our DFT code, PBEsol+U single point (20 atoms, 54 k-points, spin-polarised): 13 s on 4 vCPUs (AMD EPYC).", "Our DFT code, PBEsol+U single point (20 atoms, 180 k-points, spin-polarised): 11 s on 16 vCPUs (AMD EPYC).", "Our DFT code, PBEsol+U relaxation (20 atoms, 54 k-points, spin-polarised, 6 steps): 32 s on 16 vCPUs (AMD EPYC).", "Our DFT code, PBEsol+U single point with band energies, 2 runs (20 atoms, 180 k-points, spin-polarised): 25 s (bands at 5 k-points) and 57 s (bands at 102 k-points) on 16 vCPUs (Intel Xeon).", "Our DFT code, PBEsol+U DFPT Γ-point phonons, permittivity and Born charges with their ground state (20 atoms, 72 k-points, 288-point k-mesh for the field's response in a reduced basis, spin-polarised): 17 min on 16 vCPUs (AMD EPYC).", "Together these used 5.1 vCPU-hours."]}}